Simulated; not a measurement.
{"formula": "HfTiNb3", "space_group": "Cmcm", "property": "Bader charges", "method": {"name": "r²SCAN, with Bader's analysis of the density", "program": "our DFT code", "known_error": "In our tests on over 100 crystals, our DFT code's and VASP's mean charges of an element differed by 0.01 e in the median, and by about 0.3 e at most, in perchlorates, where our DFT code's match a calculation with all the electrons."}, "notes": ["Sites are numbered by element in the order of the structure's list, and are given only where an element's atoms differ by 0.05 e or more.", "A Bader charge is not an oxidation state: in a salt it's usually smaller, and in an alloy it also counts how the atoms share the space.", "Our own script averages the atoms' charges, and gives any maximum of the density on a bond between two like atoms of a non-metal or metalloid to those atoms.", "Electrons between the atoms, as in an electride, count as an atom's unless the density has a maximum there.", "The values leave out spin–orbit coupling.", "The remaining notes are on the crystal's structure and ground state.", "r²SCAN can give a metal moments that are too large, or that the real one lacks, and can choose the wrong order."], "structure": {"cell": {"a": 4.706, "b": 16.507, "c": 4.798}, "sites": [["Hf", "4c", 0, 0.0532, 0.25], ["Ti", "4c", 0, 0.2486, 0.25], ["Nb", "4c", 0, 0.443, 0.25], ["Nb", "4c", 0, 0.6559, 0.25], ["Nb", "4c", 0, 0.8489, 0.25]], "relaxed_in": "r²SCAN", "starting_structure": "a calculated one from the Alexandria database"}, "values": {"mean_charges_e": {"Hf": 0.56, "Ti": 0.79, "Nb": -0.45}, "charges_of_unlike_sites_e": {"Nb1": -0.32, "Nb2": -0.54, "Nb3": -0.5}, "mean_basin_volumes_Å3": {"Hf": 17.5, "Ti": 12.7, "Nb": 21.0}}, "ground_state": {"method": "r²SCAN", "program": "our DFT code", "energy_above_hull_meV_per_atom": 108, "magnetic_order": "antiferromagnetic"}, "run_times": {"this_property": ["Our DFT code, r²SCAN single point with Bader charges (10 atoms, 540 k-points, spin-polarised): 2.6 min on 16 vCPUs (Intel Xeon)."]}}